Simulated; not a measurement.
{"defect": "a vacancy of O", "passivant": "N", "place": "1.2 Å into the amorphous ZrO₂ from interface 1, amorphous ZrO₂ under amorphous SiO₂", "stack": "amorphous ZrO₂ on amorphous SiO₂", "series": ["the passivants of one O vacancy (at O222, a vacancy of O) in a stack of amorphous ZrO₂ on amorphous SiO₂, by the passivant", "N, at the vacancy that O222 leaves in a stack of amorphous HfO₂ on amorphous SiO₂, and in stacks of the same bonding, by the share of Zr among Hf and Zr"], "model": "The clean cell has 225 atoms and is 11.0 × 11.0 Å in the plane. It repeats 12 Å of amorphous ZrO₂ and 12 Å of amorphous SiO₂, with no vacuum. The periodic stack has 12 Å of amorphous ZrO₂ and 12 Å of amorphous SiO₂, with two abrupt interfaces and no hydrogen. Both glasses were melted and quenched together, with walls to keep their cations from mixing, on the learned potential NEP89, and then annealed on the learned potential PET-MAD, while a restraint kept the layers from polarising along the normal. This one was chosen from 12 that r²SCAN relaxed, by their energies, gaps, built-in fields and odd coordinations. It was made with Hf, of which Zr then replaced all. r²SCAN aged it by keeping whichever of 483 local disturbances lowered it, and relaxed its atoms and its period at a fixed area. It is one model of many possible local structures.", "method": "Plane-wave PAW DFT in our DFT code, with waves that fade out about a cutoff of 510 eV and end at 561, the one k-point (¼, ¼, ¼) and 0.01 eV of Gaussian smearing. The meta-GGA r²SCAN and the screened hybrid HSE06 each relaxed all the atoms, at a fixed lattice. The learned potential PET-MAD, which knows no charge, relaxed 34 starts of the bare defect and 42 with the passivant, and proposed their forms. Rough neutral single points, and then the relaxed states' orbitals, suggested which charges could be stable with the Fermi level between about -0.8 and 6.7 eV on HSE06's scale below. No charge past ±4 was tried, nor past ±2 in a cell that differs from the clean one only by an O atom or an added H. This case is an exception, as its search went on to +5. r²SCAN relaxed the likeliest forms, and any that were built by rule, with the charge +2, +1 or 0 when bare and +5, +4, +3, +2, +1, 0 or −1 with the passivant. In each charge that the bare defect or the passivated one held, it also relaxed any new form among the lowest two that another learned potential found from those forms and 32 or more distortions. For the bare and the passivated defect that search had two rounds, whose starts and forms are counted together, repeats included. The second had more and other distortions, and handed up to twice as many forms to r²SCAN. HSE06 relaxed the lowest of them, and further starts. Each charge's lowest state was then solved again with a free spin and a search for lower electronic states. A charge counts only if it stays at the defect, and its periodic images are removed by this study's own solution of Komsa and Pasquarello's model for layered dielectrics. The single points are only of the charges that HSE06 holds. So small a cell can't show a shallow level. A layer's band edges are calculated apart, in the same functional on a k-mesh, and lined up by the potential at its inner atoms. They are the bulk material's, and lack a thin layer's confinement, though a monolayer's are those of the lone sheet. A crystal's have r²SCAN's shift from spin–orbit coupling, which nothing else has, and a glass's lie in the tails of its bands. No energy has vibrations or temperature.", "known_errors": "Against 10 measured activation energies of H₂'s reaction with dangling bonds and of the H's loss, with zero-point terms, HSE06 was 0.35 eV off on average (16% of their size). That missed our marks, but beat predicting no change between like cases. The others' mean misses were: HISS 0.36 eV (17%), r²SCAN 0.39 eV (18%). At the Si and Ge of a channel, its barriers counted from H₂ in the gas were on average 0.33 eV too low (21%), and its energies to free an H atom 0.48 eV too high (18%). Some of the measured barriers count from H₂ dissolved in the oxide, which could move that first error by 0.1 eV (6%) either way. Those are all in Si, SiGe, SiC or SiO₂, and no other material's, passivant's or step's energy was checked. r²SCAN's anharmonic X–H stretches were on average 2.6% from 12 measured ones, some of them on free surfaces. That failed our check, as it did no better between like cases than predicting no change. Against 10 measured levels of dangling bonds at Si and SiC under SiO₂, HSE06 was 0.58 eV off on average (28% of the gap). That failed our check, as it did no better between like cases than predicting no change. On Si its +1/0 levels were on average 0.31 eV too low (28%), and its 0/−1 levels 0.13 eV too high (12%). On SiC those of a C adatom over a second-layer C, which may not be the measured centre, were 2.01 eV too high (62%). Against 46 measured levels of main-group defects in bulk crystals, placed in the middle of such stacks' channels, HSE06 gave a value for 43, and was 0.13 eV off on average (7% of the gap). That missed our marks, but beat predicting no change between like cases. Against 24 measured levels of transition metals placed likewise, HSE06 was 0.18 eV off on average (13% of the gap). That passed our check. Against 9 measured levels in insulators, which are less surely assigned, HSE06 gave a value for 7, and was 0.54 eV off on average (8% of the insulator's calculated gap), mostly too low. That missed our marks, but beat predicting no change between like cases. Against 36 measured valence offsets at insulators, HSE06 was 0.73 eV off on average (36% of their size), mostly too low. That missed our marks, but beat predicting no change between like cases. HSE06's isotropic hyperfine couplings were a median of 22% from 9 measured ones. That missed our marks, but beat predicting no change between like cases. A 4×4 k-mesh moved r²SCAN's formation energies of seven defects by up to 0.03 eV (about 1%) in a stack on Si that is 12 Å wide, and a Si vacancy's by 0.18 eV (about 5%) in one of 11 Å. The search for forms had one round unless the method says two, and it can miss a lower one, above all in a glass. After one round, a harder search put some charge over 0.1 eV lower in r²SCAN in 18 of 70 random defects, by 0.55 eV on average (19% of those formation energies) and up to 1.3. After two, a third round did so in 8 of 50 others, by 0.47 eV on average (23% of those formation energies) and up to 1.0. A state with fewer than two unpaired electrons had our DFT code's light search for lower electronic states, and its standard one lowered none of 180 such states. In 139 defects, VASP's r²SCAN levels on the same structures differed by 0.02 eV on average (0.8% of the first layer's HSE06 gap). In 73 cases drawn at random, a wider search from another seed found a passivated form over 0.1 eV lower in r²SCAN for 21, by up to 3.44 eV (74% of its binding energy). In 69 cases, VASP's r²SCAN binding energy on the same structures differed by 0.03 eV on average (0.5%).", "notes": ["In HSE06's charge +5, +2 and +1 the passivated vacancy has moved or spread, by the test that the bare one has. Such a charge's energies and levels include that rearrangement.", "Where a charge has rebonded, that goes into its binding and reaction energies too.", "Bare: In HSE06's charge +2 every held start rebonded, so that the defect left the site at which it was made, or spread into the glass. A level to a charge that stayed includes that rearrangement, which needn't be undone when the carrier returns.", "Bare: No vacancy was annealed. An ionic glass can close up around an ionised one, so charge +2 may reach lower forms, which would raise its levels. In two bulk cells of amorphous IGZO, anneals gained 0.5 to 0.9 eV, though much of that may have been the glass's own ageing.", "Bare: A level within about 1 eV of an edge of amorphous ZrO₂ may be that of a carrier which the glass traps by itself, beside the defect.", "With the passivant: In HSE06 these atoms have left their sites in the clean stack, by up to 3.3 Å: in charge +5, +4 and +3, Zr10, O91 and O195; in charge +2 and +1, N226 and O50. The energies and levels of such a charge include that rearrangement.", "With the passivant: In HSE06's charge +5, +4, +3, +2 and +1 the stack has rebonded well beyond the defect, and an atom over 5 Å away has moved by over 1 Å. Its energy and levels include that rearrangement.", "With the passivant: In HSE06 the far atoms' potential fits the model of charge +5, +4 and +3 poorly, so its correction is less sure."], "conventions": "Edges, levels and orbitals count from each functional's own valence edge of amorphous ZrO₂, where that layer comes nearest to the bare defect. A built-in field makes that edge vary with depth, which moves any energy that changes the charge. A binding energy is what it takes to remove the passivant, and a reaction energy is negative where passivation gives energy off. An energy at an edge or at mid-gap has the Fermi level there in amorphous ZrO₂, and each defect in its lowest held charge. Atoms keep their numbers in the clean stack, added ones follow those, and z runs across the layers. Each near atom is at its periodic image nearest the defect, so a bond may cross the cell's edge. An IAO charge is an atom's charge in our DFT code's intrinsic atomic orbitals.", "band_edges_eV": {"HSE06": {"amorphous ZrO₂": {"valence": 0.0, "conduction": 5.06}, "amorphous SiO₂": {"valence": -0.76, "conduction": 6.71}}, "HISS": {"amorphous ZrO₂": {"valence": 0.0, "conduction": 5.85}, "amorphous SiO₂": {"valence": -0.87, "conduction": 7.67}}, "TASK": {"amorphous ZrO₂": {"valence": 0.0, "conduction": 4.67}, "amorphous SiO₂": {"valence": -0.76, "conduction": 7.74}}, "r²SCAN": {"amorphous ZrO₂": {"valence": 0.0, "conduction": 3.99}, "amorphous SiO₂": {"valence": -0.64, "conduction": 5.73}}}, "binding_energy_eV": {"against a free N atom": {"with both in charge +2": {"HSE06": 1.6, "HISS": 1.27, "r²SCAN": 1.54}, "with both in charge +1": {"HSE06": 4.14, "HISS": 3.92, "r²SCAN": 4.26}, "with both in charge 0": {"HSE06": 5.56, "HISS": 5.64, "r²SCAN": 5.65}, "at the valence edge": {"HSE06": 8.98, "HISS": 10.05, "r²SCAN": 6.68}, "at mid-gap": {"HSE06": 2.47, "HISS": 1.99, "r²SCAN": 3.02}, "at the conduction edge": {"HSE06": 8.74, "HISS": 8.92, "r²SCAN": 8.43}}}, "reaction_energy_at_mid-gap_eV": {"exchanging atoms with N₂ molecules": {"HSE06": 2.43, "HISS": 2.7, "r²SCAN": 1.77}, "from NH₃, giving off 3/2 H₂": {"HSE06": 3.54, "HISS": 3.92, "r²SCAN": 2.76}}, "effect on the gap of amorphous ZrO₂": {"bare, it has a deep level in the gap, with a charge that has rebonded; with the passivant, it has a deep level in the gap, though the search didn't reach charge +7, which may be lower": ["HSE06", "HISS", "TASK", "r²SCAN"]}, "lowest_held_charges_as_the_Fermi_level_rises_through_that_gap": {"bare": {"HSE06": ["+2", "0"], "HISS": ["+2", "0"], "TASK": ["+2", "0"], "r²SCAN": ["+2", "0"]}, "passivated": {"HSE06": ["+5", "+4", "−1"], "HISS": ["+5", "+4", "−1"], "TASK": ["+5", "+4", "−1"], "r²SCAN": ["+5", "+4", "−1"]}}, "charge_transition_levels_eV": {"bare": {"+2/+1, which are never the lowest together in HSE06": {"HSE06": 5.06, "HISS": 5.65, "TASK": 4.77, "r²SCAN": 4.37}, "+2/0": {"HSE06": 4.4, "HISS": 4.99, "TASK": 4.07, "r²SCAN": 3.7}, "+1/0, which are never the lowest together in HSE06": {"HSE06": 3.74, "HISS": 4.34, "TASK": 3.37, "r²SCAN": 3.03}}, "passivated": {"+5/+4": {"HSE06": 1.91, "HISS": 2.2, "TASK": 1.45, "r²SCAN": 1.16}, "+4/+3, which are never the lowest together in HSE06": {"HSE06": 3.25, "HISS": 3.81, "TASK": 2.78, "r²SCAN": 2.49}, "+4/−1": {"HSE06": 2.44, "HISS": 2.95, "TASK": 1.8, "r²SCAN": 1.7}, "+3/+2, which are never the lowest together in HSE06": {"HSE06": 2.22, "HISS": 2.76, "TASK": 1.11, "r²SCAN": 1.49}, "+2/+1, which are never the lowest together in HSE06": {"HSE06": 2.52, "HISS": 3.0, "TASK": 2.01, "r²SCAN": 1.66}, "+1/0, which are never the lowest together in HSE06": {"HSE06": 2.31, "HISS": 2.62, "TASK": 1.84, "r²SCAN": 1.64}, "0/−1, which are never the lowest together in HSE06": {"HSE06": 1.89, "HISS": 2.57, "TASK": 1.24, "r²SCAN": 1.22}}}, "agreement_of_the_functionals": {"spread_of_the_binding_energy_at_mid-gap": "1.03 eV, or 42% of HSE06's binding energy", "all_give_the_reaction_with_the_elements_one_sign": true}, "bare_at_mid-gap_in_HSE06": [{"charge": "+2", "net_spin_moment_mu_B": 0, "atoms": [{"atom": "Zr24", "bonds_angstrom": {"O162": 1.975, "O72": 1.992, "O80": 2.065, "O191": 2.114, "O195": 2.192, "O161": 2.528}, "iao_charge": 1.68, "iao_charge_in_the_clean_stack": 1.67}, {"atom": "Zr40", "bonds_angstrom": {"O46": 1.98, "O50": 2.056, "O114": 2.105, "O198": 2.179, "O209": 2.267, "O207": 2.398}, "iao_charge": 1.75, "iao_charge_in_the_clean_stack": 1.73}, {"atom": "Zr20", "bonds_angstrom": {"O106": 2.019, "O80": 2.079, "O69": 2.111, "O91": 2.164, "O195": 2.193, "O109": 2.205, "O50": 2.613}, "iao_charge": 1.6, "iao_charge_in_the_clean_stack": 1.61}, {"atom": "Zr1", "bonds_angstrom": {"O224": 1.958, "O210": 2.029, "O215": 2.073, "O43": 2.112, "O47": 2.125}, "iao_charge": 1.65, "iao_charge_in_the_clean_stack": 1.63}, {"atom": "O79", "bonds_angstrom": {"Zr3": 2.044, "Zr35": 2.157, "Zr6": 2.213}, "bond_angles_degrees": [99.6, 121.1, 128.8], "iao_charge": -0.82, "iao_charge_in_the_clean_stack": -0.76}, {"atom": "Zr3", "bonds_angstrom": {"O78": 1.959, "O79": 2.044, "O80": 2.054, "O114": 2.18, "O210": 2.228, "O109": 2.34}, "iao_charge": 1.62, "iao_charge_in_the_clean_stack": 1.6}, {"atom": "O120", "bonds_angstrom": {"Zr35": 2.096, "Zr38": 2.1, "Zr2": 2.124}, "bond_angles_degrees": [100.2, 116.3, 140.7], "iao_charge": -0.8, "iao_charge_in_the_clean_stack": -0.81}, {"atom": "Zr6", "bonds_angstrom": {"O107": 2.033, "O119": 2.072, "O98": 2.139, "O171": 2.185, "O79": 2.213, "O77": 2.219, "O191": 2.34}, "iao_charge": 1.61, "iao_charge_in_the_clean_stack": 1.64}], "distances_across_the_defect_angstrom": {"Zr24–Zr20": 3.4, "Zr40–Zr20": 4.35, "Zr24–Zr40": 4.94}, "new_bonds_angstrom": {"Zr3–O210": 2.23, "Zr6–O79": 2.21, "Zr9–O64": 2.5, "Zr12–O74": 2.68, "Zr14–O171": 2.29, "Zr20–O80": 2.08, "Zr24–O161": 2.53, "Zr35–O120": 2.1, "Zr36–O179": 2.23, "Zr40–O209": 2.27}, "broken_bonds_angstrom": {"Zr1–O79": 3.11, "Zr3–O120": 3.32, "Zr6–O80": 3.74, "Zr9–O204": 3.26, "Zr11–O69": 3.4, "Zr12–O194": 3.23, "Zr17–O78": 3.49, "Zr35–O43": 3.23, "Zr36–O162": 3.58}, "largest_move_of_a_host_atom_angstrom": {"within 5 Å": 1.66, "beyond": 1.02}, "included_correction_for_periodic_images_eV": 0.21}], "passivated_in_HSE06": [{"charge": "+5", "net_spin_moment_mu_B": 0, "atoms": [{"atom": "N226", "bonds_angstrom": {"O195": 1.225, "O50": 1.25, "Zr20": 2.552}, "bond_angles_degrees": [113.2, 113.3, 123.4], "iao_charge": 0.32}, {"atom": "Zr1", "bonds_angstrom": {"O210": 2.009, "O224": 2.023, "O47": 2.032, "O215": 2.065, "O43": 2.074}, "iao_charge": 1.62, "iao_charge_in_the_clean_stack": 1.63}, {"atom": "O79", "bonds_angstrom": {"Zr3": 2.068, "Zr35": 2.161, "Zr6": 2.209}, "bond_angles_degrees": [97.5, 107.1, 117.2], "iao_charge": -0.81, "iao_charge_in_the_clean_stack": -0.76}, {"atom": "Zr6", "bonds_angstrom": {"O107": 2.017, "O77": 2.108, "O98": 2.135, "O171": 2.193, "O79": 2.209, "O119": 2.245, "O191": 2.284}, "iao_charge": 1.61, "iao_charge_in_the_clean_stack": 1.64}, {"atom": "O80", "bonds_angstrom": {"Zr24": 2.004, "Zr20": 2.151, "Zr3": 2.222}, "bond_angles_degrees": [102.7, 118.6, 130.1], "iao_charge": -0.82, "iao_charge_in_the_clean_stack": -0.82}, {"atom": "Zr8", "bonds_angstrom": {"O163": 1.922, "O193": 1.986, "O100": 2.044, "O69": 2.122, "O220": 2.165}, "iao_charge": 1.6, "iao_charge_in_the_clean_stack": 1.57}, {"atom": "O91", "bonds_angstrom": {"Zr20": 2.037, "Zr10": 2.057, "Zr33": 2.253}, "bond_angles_degrees": [93.2, 95.1, 144.7], "iao_charge": -0.78, "iao_charge_in_the_clean_stack": -0.79}, {"atom": "Zr9", "bonds_angstrom": {"O184": 1.985, "O160": 1.987, "O113": 2.072, "O163": 2.11, "O56": 2.142}, "iao_charge": 1.61, "iao_charge_in_the_clean_stack": 1.62}], "new_bonds_angstrom": {"Zr6–O79": 2.21, "Zr10–O78": 2.42, "Zr10–O210": 2.17, "Zr10–O219": 2.17, "Zr12–O74": 2.69, "Zr14–O171": 2.36, "Zr20–O80": 2.15, "Zr20–N226": 2.55, "Zr23–O215": 2.57, "Zr33–O91": 2.25, "Zr35–O120": 2.19, "Zr36–O88": 2.44, "Zr36–O179": 1.93, "Zr37–O186": 2.6, "Zr38–O73": 2.54, "Zr38–O103": 2.45, "Zr39–O105": 2.37, "Zr40–O195": 2.44, "Zr40–O209": 2.14, "O50–N226": 1.25, "O195–N226": 1.22}, "broken_bonds_angstrom": {"Zr1–O79": 2.98, "Zr6–O80": 3.02, "Zr8–O91": 3.91, "Zr9–O204": 3.25, "Zr10–O179": 3.13, "Zr10–O195": 5.8, "Zr11–O69": 3.87, "Zr12–O194": 3.35, "Zr17–O78": 3.22, "Zr20–O50": 3.26, "Zr20–O195": 3.38, "Zr28–O89": 3.19, "Zr33–O195": 5.62, "Zr35–O43": 3.28, "Zr36–O114": 3.55, "Zr36–O162": 3.35, "Zr38–O109": 3.05}, "largest_move_of_a_host_atom_angstrom": {"within 5 Å": 3.34, "beyond": 1.51}, "localised_orbitals": [{"eV": 2.83, "spin": "both", "filling": 0.0, "share_on_the_near_atoms": 0.97, "largest_shares": {"N226": 0.45, "O195": 0.22, "O50": 0.2}}], "included_correction_for_periodic_images_eV": 0.14}, {"charge": "+4", "net_spin_moment_mu_B": 1, "atoms": [{"atom": "N226", "bonds_angstrom": {"O195": 1.316, "O50": 1.339, "Zr20": 2.349}, "bond_angles_degrees": [107.9, 115.9, 124.6], "iao_charge": 0.07}, {"atom": "Zr1", "bonds_angstrom": {"O210": 2.014, "O224": 2.023, "O47": 2.027, "O43": 2.069, "O215": 2.081}, "iao_charge": 1.62, "iao_charge_in_the_clean_stack": 1.63}, {"atom": "O79", "bonds_angstrom": {"Zr3": 2.073, "Zr35": 2.143, "Zr6": 2.244}, "bond_angles_degrees": [98.0, 107.4, 115.3], "iao_charge": -0.82, "iao_charge_in_the_clean_stack": -0.76}, {"atom": "Zr6", "bonds_angstrom": {"O107": 2.027, "O77": 2.101, "O98": 2.126, "O171": 2.216, "O79": 2.244, "O119": 2.258, "O191": 2.285}, "iao_charge": 1.62, "iao_charge_in_the_clean_stack": 1.64}, {"atom": "O80", "bonds_angstrom": {"Zr24": 2.019, "Zr20": 2.153, "Zr3": 2.201}, "bond_angles_degrees": [103.0, 118.7, 123.1], "iao_charge": -0.81, "iao_charge_in_the_clean_stack": -0.82}, {"atom": "Zr8", "bonds_angstrom": {"O163": 1.93, "O193": 1.983, "O100": 2.048, "O69": 2.106, "O220": 2.166}, "iao_charge": 1.6, "iao_charge_in_the_clean_stack": 1.57}, {"atom": "O91", "bonds_angstrom": {"Zr20": 2.044, "Zr10": 2.058, "Zr33": 2.242}, "bond_angles_degrees": [93.2, 96.4, 146.1], "iao_charge": -0.78, "iao_charge_in_the_clean_stack": -0.79}, {"atom": "Zr9", "bonds_angstrom": {"O160": 1.987, "O184": 1.992, "O113": 2.079, "O163": 2.117, "O56": 2.137}, "iao_charge": 1.61, "iao_charge_in_the_clean_stack": 1.62}], "new_bonds_angstrom": {"Zr6–O79": 2.24, "Zr10–O78": 2.41, "Zr10–O210": 2.18, "Zr10–O219": 2.18, "Zr12–O74": 2.76, "Zr14–O171": 2.37, "Zr20–O80": 2.15, "Zr20–N226": 2.35, "Zr23–O215": 2.5, "Zr33–O91": 2.24, "Zr35–O120": 2.19, "Zr36–O88": 2.43, "Zr36–O179": 1.94, "Zr37–O186": 2.64, "Zr38–O73": 2.62, "Zr38–O103": 2.56, "Zr39–O105": 2.38, "Zr40–O195": 2.28, "Zr40–O209": 2.21, "O50–N226": 1.34, "O195–N226": 1.32}, "broken_bonds_angstrom": {"Zr1–O79": 2.91, "Zr6–O80": 2.94, "Zr8–O91": 3.91, "Zr9–O204": 3.25, "Zr10–O179": 3.11, "Zr10–O195": 5.83, "Zr11–O69": 3.82, "Zr12–O194": 3.27, "Zr17–O78": 3.16, "Zr20–O50": 3.17, "Zr20–O195": 3.28, "Zr28–O89": 3.17, "Zr33–O195": 5.59, "Zr35–O43": 3.26, "Zr36–O114": 3.53, "Zr36–O162": 3.29, "Zr38–O109": 2.94}, "largest_move_of_a_host_atom_angstrom": {"within 5 Å": 3.36, "beyond": 1.48}, "hirshfeld_spins": {"N226": 0.53, "O195": 0.18, "O50": 0.17}, "hyperfine_couplings_MHz": [{"atom": "N226", "isotope": "N-14", "isotropic": 41.4, "principal_values": [4.1, 5.7, 114.3]}, {"atom": "O195", "isotope": "O-17", "isotropic": -24.5, "principal_values": [-89.8, 7.1, 9.2]}, {"atom": "O50", "isotope": "O-17", "isotropic": -20.0, "principal_values": [-81.9, 9.5, 12.2]}, {"atom": "Zr20", "isotope": "Zr-91", "isotropic": -2.8, "principal_values": [-9.2, 0.2, 0.6]}], "localised_orbitals": [{"eV": 1.03, "spin": "up", "filling": 1.0, "share_on_the_near_atoms": 0.96, "largest_shares": {"N226": 0.43, "O195": 0.23, "O50": 0.21}}, {"eV": 4.1, "spin": "down", "filling": 0.0, "share_on_the_near_atoms": 0.9, "largest_shares": {"N226": 0.37, "Zr20": 0.13, "O50": 0.12, "O195": 0.12}}], "included_correction_for_periodic_images_eV": -0.06}, {"charge": "+3", "net_spin_moment_mu_B": 0, "atoms": [{"atom": "N226", "bonds_angstrom": {"O195": 1.388, "O50": 1.411, "Zr20": 2.106}, "bond_angles_degrees": [104.0, 122.4, 126.7], "iao_charge": -0.14}, {"atom": "Zr1", "bonds_angstrom": {"O210": 2.017, "O224": 2.022, "O47": 2.026, "O43": 2.063, "O215": 2.088}, "iao_charge": 1.61, "iao_charge_in_the_clean_stack": 1.63}, {"atom": "O79", "bonds_angstrom": {"Zr3": 2.079, "Zr35": 2.131, "Zr6": 2.261}, "bond_angles_degrees": [98.2, 107.9, 113.2], "iao_charge": -0.82, "iao_charge_in_the_clean_stack": -0.76}, {"atom": "Zr6", "bonds_angstrom": {"O107": 2.04, "O77": 2.093, "O98": 2.125, "O171": 2.231, "O79": 2.261, "O119": 2.266, "O191": 2.28}, "iao_charge": 1.63, "iao_charge_in_the_clean_stack": 1.64}, {"atom": "O80", "bonds_angstrom": {"Zr24": 2.021, "Zr3": 2.188, "Zr20": 2.189}, "bond_angles_degrees": [102.8, 116.5, 119.1], "iao_charge": -0.81, "iao_charge_in_the_clean_stack": -0.82}, {"atom": "Zr8", "bonds_angstrom": {"O163": 1.933, "O193": 1.979, "O100": 2.053, "O69": 2.089, "O220": 2.171}, "iao_charge": 1.59, "iao_charge_in_the_clean_stack": 1.57}, {"atom": "O91", "bonds_angstrom": {"Zr10": 2.029, "Zr20": 2.072, "Zr33": 2.238}, "bond_angles_degrees": [93.9, 97.7, 145.3], "iao_charge": -0.77, "iao_charge_in_the_clean_stack": -0.79}, {"atom": "Zr9", "bonds_angstrom": {"O160": 1.987, "O184": 2.003, "O113": 2.081, "O163": 2.111, "O56": 2.136}, "iao_charge": 1.61, "iao_charge_in_the_clean_stack": 1.62}], "new_bonds_angstrom": {"Zr6–O79": 2.26, "Zr10–O78": 2.44, "Zr10–O210": 2.19, "Zr10–O219": 2.18, "Zr12–O74": 2.8, "Zr14–O171": 2.37, "Zr20–O80": 2.19, "Zr20–N226": 2.11, "Zr23–O215": 2.42, "Zr33–O91": 2.24, "Zr35–O120": 2.2, "Zr36–O88": 2.44, "Zr36–O179": 1.94, "Zr39–O105": 2.38, "Zr40–O195": 2.18, "Zr40–O209": 2.27, "O50–N226": 1.41, "O195–N226": 1.39}, "broken_bonds_angstrom": {"Zr1–O79": 2.86, "Zr6–O80": 2.85, "Zr8–O91": 3.94, "Zr9–O204": 3.25, "Zr10–O179": 3.08, "Zr10–O195": 5.84, "Zr11–O69": 3.76, "Zr12–O194": 3.2, "Zr17–O78": 3.12, "Zr20–O50": 3.1, "Zr20–O195": 3.14, "Zr28–O89": 3.15, "Zr33–O195": 5.55, "Zr35–O43": 3.26, "Zr36–O114": 3.56, "Zr36–O162": 3.23}, "largest_move_of_a_host_atom_angstrom": {"within 5 Å": 3.35, "beyond": 1.47}, "localised_orbitals": [{"eV": 2.15, "spin": "both", "filling": 1.0, "share_on_the_near_atoms": 0.97, "largest_shares": {"N226": 0.46, "O195": 0.16, "O50": 0.15, "Zr20": 0.09}}], "included_correction_for_periodic_images_eV": -0.11}, {"charge": "+2", "net_spin_moment_mu_B": 1, "atoms": [{"atom": "N226", "bonds_angstrom": {"O50": 1.329, "Zr40": 2.389, "Zr34": 2.499}, "bond_angles_degrees": [98.0, 119.6, 134.6], "iao_charge": -0.42}, {"atom": "O50", "bonds_angstrom": {"N226": 1.329, "Zr20": 2.226, "Zr24": 2.476}, "bond_angles_degrees": [79.6, 88.4, 143.6], "iao_charge": -0.39, "iao_charge_in_the_clean_stack": -0.8}, {"atom": "Zr1", "bonds_angstrom": {"O210": 1.926, "O224": 2.004, "O47": 2.076, "O215": 2.115, "O43": 2.125}, "iao_charge": 1.64, "iao_charge_in_the_clean_stack": 1.63}, {"atom": "O79", "bonds_angstrom": {"Zr3": 2.028, "Zr35": 2.111, "Zr6": 2.206}, "bond_angles_degrees": [103.9, 105.1, 114.2], "iao_charge": -0.79, "iao_charge_in_the_clean_stack": -0.76}, {"atom": "Zr3", "bonds_angstrom": {"O78": 1.921, "O80": 1.993, "O79": 2.028, "O109": 2.11, "O120": 2.122}, "iao_charge": 1.54, "iao_charge_in_the_clean_stack": 1.6}, {"atom": "O114", "bonds_angstrom": {"Zr36": 2.068, "Zr40": 2.088, "Zr25": 2.24}, "bond_angles_degrees": [103.4, 106.1, 108.9], "iao_charge": -0.81, "iao_charge_in_the_clean_stack": -0.84}, {"atom": "Zr6", "bonds_angstrom": {"O107": 2.024, "O119": 2.117, "O98": 2.159, "O171": 2.198, "O77": 2.203, "O79": 2.206, "O191": 2.431}, "iao_charge": 1.63, "iao_charge_in_the_clean_stack": 1.64}, {"atom": "O80", "bonds_angstrom": {"Zr24": 1.986, "Zr3": 1.993, "Zr20": 2.238}, "bond_angles_degrees": [101.8, 111.7, 145.2], "iao_charge": -0.77, "iao_charge_in_the_clean_stack": -0.82}], "new_bonds_angstrom": {"Zr6–O79": 2.21, "Zr14–O171": 2.43, "Zr20–O80": 2.24, "Zr24–O50": 2.48, "Zr34–N226": 2.5, "Zr35–O120": 2.39, "Zr40–O209": 2.15, "Zr40–N226": 2.39, "O50–N226": 1.33}, "broken_bonds_angstrom": {"Zr1–O79": 3.04, "Zr3–O114": 3.01, "Zr6–O80": 3.26, "Zr9–O204": 3.05, "Zr11–O69": 3.13, "Zr12–O194": 2.9, "Zr17–O78": 3.29, "Zr34–O50": 3.56, "Zr35–O43": 3.16, "Zr40–O50": 2.89}, "largest_move_of_a_host_atom_angstrom": {"within 5 Å": 2.11, "beyond": 1.09}, "hirshfeld_spins": {"N226": 0.56, "O50": 0.32}, "hyperfine_couplings_MHz": [{"atom": "O50", "isotope": "O-17", "isotropic": -38.0, "principal_values": [-150.8, 15.6, 21.3]}, {"atom": "N226", "isotope": "N-14", "isotropic": 24.9, "principal_values": [-8.8, -5.3, 88.8]}, {"atom": "Zr34", "isotope": "Zr-91", "isotropic": -15.4, "principal_values": [-23.6, -11.4, -11.2]}, {"atom": "O114", "isotope": "O-17", "isotropic": -5.6, "principal_values": [-10.2, -3.5, -3.3]}], "localised_orbitals": [{"eV": 0.21, "spin": "up", "filling": 1.0, "share_on_the_near_atoms": 0.9, "largest_shares": {"N226": 0.41, "O50": 0.29}}, {"eV": 0.37, "spin": "up", "filling": 1.0, "share_on_the_near_atoms": 0.95, "largest_shares": {"N226": 0.5, "O50": 0.33}}, {"eV": 0.53, "spin": "down", "filling": 1.0, "share_on_the_near_atoms": 0.92, "largest_shares": {"N226": 0.42, "O50": 0.28, "Zr20": 0.07}}, {"eV": 3.72, "spin": "down", "filling": 0.0, "share_on_the_near_atoms": 0.94, "largest_shares": {"N226": 0.45, "O50": 0.25}}], "included_correction_for_periodic_images_eV": 0.05}, {"charge": "+1", "net_spin_moment_mu_B": 0, "atoms": [{"atom": "N226", "bonds_angstrom": {"O50": 1.464, "Zr40": 2.185, "Zr20": 2.231, "Zr34": 2.288}, "bond_angles_degrees": [77.4, 79.3, 94.6, 120.8, 142.6, 143.2], "iao_charge": -0.61}, {"atom": "Zr1", "bonds_angstrom": {"O210": 1.927, "O224": 1.993, "O47": 2.068, "O215": 2.102, "O43": 2.15}, "iao_charge": 1.63, "iao_charge_in_the_clean_stack": 1.63}, {"atom": "O79", "bonds_angstrom": {"Zr3": 2.029, "Zr35": 2.099, "Zr6": 2.234}, "bond_angles_degrees": [103.8, 106.4, 116.9], "iao_charge": -0.79, "iao_charge_in_the_clean_stack": -0.76}, {"atom": "Zr6", "bonds_angstrom": {"O107": 2.041, "O119": 2.108, "O98": 2.156, "O77": 2.184, "O79": 2.234, "O171": 2.238, "O191": 2.413}, "iao_charge": 1.64, "iao_charge_in_the_clean_stack": 1.64}, {"atom": "O80", "bonds_angstrom": {"Zr24": 1.978, "Zr3": 2.003, "Zr20": 2.215}, "bond_angles_degrees": [99.8, 112.3, 139.3], "iao_charge": -0.76, "iao_charge_in_the_clean_stack": -0.82}, {"atom": "Zr9", "bonds_angstrom": {"O160": 2.031, "O184": 2.05, "O56": 2.088, "O163": 2.106, "O113": 2.126, "O100": 2.792}, "iao_charge": 1.64, "iao_charge_in_the_clean_stack": 1.62}, {"atom": "O204", "bonds_angstrom": {"Zr12": 2.043, "Zr13": 2.107, "Zr11": 2.197}, "bond_angles_degrees": [93.8, 127.1, 134.9], "iao_charge": -0.79, "iao_charge_in_the_clean_stack": -0.81}, {"atom": "Zr11", "bonds_angstrom": {"O181": 2.015, "O194": 2.057, "O84": 2.076, "O163": 2.156, "O204": 2.197, "O65": 2.265}, "iao_charge": 1.64, "iao_charge_in_the_clean_stack": 1.63}], "new_bonds_angstrom": {"Zr6–O79": 2.23, "Zr9–O100": 2.79, "Zr14–O171": 2.39, "Zr20–O80": 2.21, "Zr20–N226": 2.23, "Zr24–O50": 2.29, "Zr34–N226": 2.29, "Zr35–O120": 2.31, "Zr39–O105": 2.54, "Zr40–O209": 2.31, "Zr40–N226": 2.18, "O50–N226": 1.46}, "broken_bonds_angstrom": {"Zr1–O79": 3.07, "Zr6–O80": 3.17, "Zr9–O204": 2.99, "Zr11–O69": 2.96, "Zr17–O78": 3.11, "Zr34–O50": 3.56, "Zr35–O43": 3.19}, "largest_move_of_a_host_atom_angstrom": {"within 5 Å": 2.13, "beyond": 1.1}, "localised_orbitals": [{"eV": 0.03, "spin": "both", "filling": 1.0, "share_on_the_near_atoms": 0.83, "largest_shares": {"N226": 0.37, "O50": 0.21, "Zr40": 0.06}}, {"eV": 1.19, "spin": "both", "filling": 1.0, "share_on_the_near_atoms": 0.95, "largest_shares": {"N226": 0.49, "O50": 0.29}}], "included_correction_for_periodic_images_eV": 0.02}, {"charge": "0", "net_spin_moment_mu_B": 1, "atoms": [{"atom": "N226", "bonds_angstrom": {"Zr40": 2.151, "Zr24": 2.159, "Zr20": 2.204}, "bond_angles_degrees": [99.4, 127.6, 128.9], "iao_charge": -0.7}, {"atom": "Zr9", "bonds_angstrom": {"O160": 2.016, "O184": 2.048, "O56": 2.051, "O163": 2.133, "O113": 2.18, "O100": 2.754}, "iao_charge": 1.65, "iao_charge_in_the_clean_stack": 1.62}, {"atom": "O204", "bonds_angstrom": {"Zr12": 2.055, "Zr13": 2.083, "Zr11": 2.185}, "bond_angles_degrees": [92.1, 128.2, 135.4], "iao_charge": -0.79, "iao_charge_in_the_clean_stack": -0.81}, {"atom": "Zr11", "bonds_angstrom": {"O181": 1.996, "O84": 2.031, "O194": 2.126, "O163": 2.129, "O204": 2.185, "O65": 2.239}, "iao_charge": 1.62, "iao_charge_in_the_clean_stack": 1.63}, {"atom": "O69", "bonds_angstrom": {"Zr20": 2.09, "Zr34": 2.125, "Zr8": 2.157}, "bond_angles_degrees": [98.4, 102.4, 118.1], "iao_charge": -0.82, "iao_charge_in_the_clean_stack": -0.86}, {"atom": "Zr20", "bonds_angstrom": {"O195": 2.088, "O69": 2.09, "O106": 2.101, "O91": 2.125, "O109": 2.158, "N226": 2.204}, "iao_charge": 1.55, "iao_charge_in_the_clean_stack": 1.61}, {"atom": "O50", "bonds_angstrom": {"Zr40": 2.0, "Zr34": 2.064, "Zr14": 2.217}, "bond_angles_degrees": [93.9, 110.6, 150.8], "iao_charge": -0.78, "iao_charge_in_the_clean_stack": -0.8}, {"atom": "Zr28", "bonds_angstrom": {"O75": 2.022, "O115": 2.03, "O216": 2.038, "O183": 2.04, "O92": 2.132, "O212": 2.362}, "iao_charge": 1.63, "iao_charge_in_the_clean_stack": 1.64}], "new_bonds_angstrom": {"Zr9–O100": 2.75, "Zr14–O50": 2.22, "Zr20–N226": 2.2, "Zr24–N226": 2.16, "Zr39–O105": 2.46, "Zr40–N226": 2.15}, "broken_bonds_angstrom": {"Zr9–O204": 2.97, "Zr11–O69": 3.2, "Zr20–O50": 3.25, "Zr28–O89": 3.06}, "largest_move_of_a_host_atom_angstrom": {"within 5 Å": 0.75, "beyond": 0.36}, "hirshfeld_spins": {"N226": 0.75}, "hyperfine_couplings_MHz": [{"atom": "N226", "isotope": "N-14", "isotropic": 19.0, "principal_values": [-18.2, -18.0, 93.3]}, {"atom": "O114", "isotope": "O-17", "isotropic": -27.0, "principal_values": [-44.5, -18.3, -18.1]}, {"atom": "Zr40", "isotope": "Zr-91", "isotropic": 19.1, "principal_values": [17.6, 19.6, 20.3]}, {"atom": "Zr24", "isotope": "Zr-91", "isotropic": 14.5, "principal_values": [10.8, 15.8, 16.9]}], "localised_orbitals": [{"eV": 0.11, "spin": "down", "filling": 1.0, "share_on_the_near_atoms": 0.75, "largest_shares": {"N226": 0.46, "O50": 0.15, "O98": 0.07}}, {"eV": 3.06, "spin": "down", "filling": 0.0, "share_on_the_near_atoms": 0.95, "largest_shares": {"N226": 0.63}}], "included_correction_for_periodic_images_eV": 0.0}, {"charge": "−1", "net_spin_moment_mu_B": 0, "atoms": [{"atom": "N226", "bonds_angstrom": {"Zr40": 2.012, "Zr24": 2.041, "Zr20": 2.053}, "bond_angles_degrees": [102.7, 124.7, 127.3], "iao_charge": -0.88}, {"atom": "Zr11", "bonds_angstrom": {"O181": 1.991, "O84": 2.05, "O163": 2.1, "O194": 2.139, "O204": 2.187, "O65": 2.245}, "iao_charge": 1.62, "iao_charge_in_the_clean_stack": 1.63}, {"atom": "O69", "bonds_angstrom": {"Zr34": 2.126, "Zr20": 2.138, "Zr8": 2.143}, "bond_angles_degrees": [98.0, 101.9, 112.3], "iao_charge": -0.84, "iao_charge_in_the_clean_stack": -0.86}, {"atom": "Zr20", "bonds_angstrom": {"N226": 2.053, "O195": 2.112, "O91": 2.134, "O69": 2.138, "O109": 2.191, "O106": 2.202}, "iao_charge": 1.51, "iao_charge_in_the_clean_stack": 1.61}, {"atom": "O50", "bonds_angstrom": {"Zr40": 2.021, "Zr34": 2.046, "Zr14": 2.242}, "bond_angles_degrees": [94.7, 111.2, 146.4], "iao_charge": -0.78, "iao_charge_in_the_clean_stack": -0.8}], "new_bonds_angstrom": {"Zr14–O50": 2.24, "Zr20–N226": 2.05, "Zr24–N226": 2.04, "Zr40–N226": 2.01}, "broken_bonds_angstrom": {"Zr11–O69": 3.09, "Zr20–O50": 3.01}, "largest_move_of_a_host_atom_angstrom": {"within 5 Å": 0.59, "beyond": 0.23}, "localised_orbitals": [{"eV": -0.03, "spin": "both", "filling": 1.0, "share_on_the_near_atoms": 0.58, "largest_shares": {"N226": 0.27, "O80": 0.06, "O195": 0.06, "Zr40": 0.04}}, {"eV": 0.37, "spin": "both", "filling": 1.0, "share_on_the_near_atoms": 0.78, "largest_shares": {"N226": 0.46, "O50": 0.14}}, {"eV": 0.84, "spin": "both", "filling": 1.0, "share_on_the_near_atoms": 0.93, "largest_shares": {"N226": 0.6}}], "included_correction_for_periodic_images_eV": 0.03, "near_atoms_angstrom": {"N226": [0.07, -0.04, 0.0], "Zr40": [-1.38, 1.25, 0.51], "Zr24": [0.2, -2.02, 0.48], "Zr20": [1.19, 0.07, -1.73], "O50": [-0.63, 2.36, -1.0], "O114": [-2.62, -0.31, -0.69], "O195": [2.08, -1.69, -0.97], "O162": [-1.65, -1.92, 1.43], "O80": [-0.54, -2.46, -1.47], "O46": [-0.57, 2.11, 2.14], "O109": [-0.51, -0.13, -3.1], "O91": [3.0, 0.7, -0.81], "O72": [1.49, -2.17, 1.97], "Zr3": [-2.11, -1.56, -2.44], "O69": [1.69, 1.93, -2.66], "O207": [-3.05, 0.51, 2.1], "O49": [1.03, 0.81, 3.72], "Zr34": [0.88, 3.6, -1.62], "O106": [2.02, -0.98, -3.48], "Zr14": [-2.25, 3.5, -2.05], "Zr8": [3.74, 2.18, -2.05], "O84": [0.56, 2.46, -5.46], "O163": [3.99, 2.88, -4.03], "Zr11": [2.61, 2.47, -5.55], "O194": [3.61, 0.59, -5.72], "O181": [2.19, 4.42, -5.63], "O65": [1.96, 1.67, -7.55], "O204": [4.31, 2.82, -6.89]}}], "higher_forms_with_the_passivant": {"charge +5": {"r²SCAN": [{"eV_higher": 0.71, "net_spin_moment_mu_B": 0, "new_bonds_angstrom": {"Zr6–O79": 2.19, "Zr10–O78": 2.63, "Zr10–O210": 2.17, "Zr10–O219": 2.18, "Zr12–O74": 2.69, "Zr14–O171": 2.34, "Zr20–O80": 2.1, "Zr23–O215": 2.34, "Zr24–O161": 2.5, "Zr33–O91": 2.23, "Zr35–O120": 2.16, "Zr36–O88": 2.45, "Zr36–O179": 1.97, "Zr37–O186": 2.6, "Zr38–O73": 2.56, "Zr38–O103": 2.5, "Zr40–O209": 2.14, "O50–N226": 1.36, "O195–N226": 1.21}, "broken_bonds_angstrom": {"Zr1–O79": 2.91, "Zr6–O80": 3.18, "Zr8–O91": 4.03, "Zr9–O204": 3.24, "Zr10–O179": 2.84, "Zr10–O195": 3.97, "Zr11–O69": 3.78, "Zr12–O194": 3.34, "Zr17–O78": 3.21, "Zr20–O50": 2.85, "Zr24–O195": 3.33, "Zr28–O89": 3.19, "Zr33–O195": 4.76, "Zr36–O114": 3.26, "Zr36–O162": 3.71, "Zr38–O109": 3.07}}, {"eV_higher": 0.78, "net_spin_moment_mu_B": 0, "new_bonds_angstrom": {"Zr6–O79": 2.2, "Zr8–O71": 2.67, "Zr10–O78": 2.79, "Zr10–O210": 2.18, "Zr10–O219": 2.2, "Zr12–O74": 2.68, "Zr14–O171": 2.34, "Zr19–O76": 2.71, "Zr20–O80": 2.09, "Zr20–N226": 2.49, "Zr23–O215": 2.31, "Zr24–O77": 2.73, "Zr24–O161": 2.42, "Zr33–O91": 2.28, "Zr35–O120": 2.17, "Zr36–O88": 2.46, "Zr36–O179": 2.0, "Zr37–O186": 2.65, "Zr38–O73": 2.56, "Zr38–O103": 2.46, "Zr40–O209": 2.12, "O50–N226": 1.42, "O195–N226": 1.17}, "broken_bonds_angstrom": {"Zr1–O79": 2.87, "Zr6–O80": 3.13, "Zr8–O91": 4.06, "Zr9–O204": 3.24, "Zr10–O195": 4.73, "Zr11–O69": 3.84, "Zr12–O194": 3.37, "Zr17–O78": 3.15, "Zr20–O50": 2.86, "Zr20–O195": 3.53, "Zr24–O195": 3.99, "Zr28–O89": 3.2, "Zr33–O195": 5.88, "Zr36–O114": 3.13, "Zr36–O162": 3.79, "Zr38–O109": 3.08}}, {"eV_higher": 0.89, "net_spin_moment_mu_B": 0, "new_bonds_angstrom": {"Zr3–O210": 2.81, "Zr6–O79": 2.22, "Zr9–O64": 2.83, "Zr10–O210": 2.26, "Zr10–O219": 2.23, "Zr12–O74": 2.64, "Zr14–O171": 2.3, "Zr20–O80": 2.09, "Zr23–O215": 2.4, "Zr24–O161": 2.39, "Zr33–O91": 2.31, "Zr34–O195": 2.77, "Zr35–O120": 2.1, "Zr36–O88": 2.68, "Zr36–O179": 2.05, "Zr37–O186": 2.58, "Zr38–O73": 2.44, "Zr38–O103": 2.48, "Zr40–O209": 2.12, "O50–N226": 1.39, "O195–N226": 1.19}, "broken_bonds_angstrom": {"Zr1–O79": 2.87, "Zr3–O120": 2.93, "Zr6–O80": 3.26, "Zr8–O91": 4.03, "Zr9–O204": 3.27, "Zr10–O195": 4.62, "Zr11–O69": 3.83, "Zr12–O194": 3.39, "Zr17–O78": 3.27, "Zr20–O50": 3.02, "Zr20–O195": 3.42, "Zr24–O195": 4.26, "Zr28–O89": 3.15, "Zr33–O195": 5.88, "Zr36–O162": 3.78, "Zr38–O109": 3.26}}]}, "charge +4": {"r²SCAN": [{"eV_higher": 0.69, "net_spin_moment_mu_B": 1, "new_bonds_angstrom": {"Zr3–O210": 2.74, "Zr6–O79": 2.23, "Zr8–O71": 2.62, "Zr9–O64": 2.76, "Zr9–O100": 2.69, "Zr10–O210": 2.25, "Zr10–O219": 2.24, "Zr12–O74": 2.69, "Zr14–O171": 2.31, "Zr19–O76": 2.52, "Zr20–O80": 2.08, "Zr20–N226": 2.52, "Zr23–O215": 2.31, "Zr24–O77": 2.52, "Zr24–O91": 2.69, "Zr24–O161": 2.36, "Zr33–O91": 2.27, "Zr35–O120": 2.13, "Zr36–O88": 2.7, "Zr36–O179": 2.11, "Zr38–O73": 2.64, "Zr38–O103": 2.59, "Zr40–O209": 2.18, "O195–N226": 1.15}, "broken_bonds_angstrom": {"Zr6–O80": 3.14, "Zr8–O91": 4.13, "Zr9–O204": 3.27, "Zr10–O195": 4.3, "Zr11–O69": 3.85, "Zr12–O194": 3.32, "Zr17–O78": 3.19, "Zr20–O195": 3.36, "Zr24–O195": 3.95, "Zr28–O89": 3.16, "Zr33–O195": 5.63, "Zr36–O162": 3.89, "Zr38–O109": 3.11}}, {"eV_higher": 2.09, "net_spin_moment_mu_B": 1, "new_bonds_angstrom": {"Zr3–O210": 2.34, "Zr6–O79": 2.16, "Zr9–O64": 2.65, "Zr9–O100": 2.8, "Zr12–O74": 2.65, "Zr14–O171": 2.28, "Zr20–O80": 2.15, "Zr24–N226": 2.52, "Zr35–O120": 2.11, "Zr36–O179": 2.28, "Zr40–O209": 2.22, "O195–N226": 1.14}, "broken_bonds_angstrom": {"Zr1–O79": 3.19, "Zr3–O120": 3.11, "Zr6–O80": 3.44, "Zr9–O204": 3.24, "Zr10–O195": 3.72, "Zr11–O69": 3.24, "Zr12–O194": 3.45, "Zr17–O78": 3.28, "Zr20–O195": 3.46, "Zr24–O195": 3.34, "Zr33–O195": 5.86}}, {"eV_higher": 2.14, "net_spin_moment_mu_B": 1, "new_bonds_angstrom": {"Zr3–O210": 2.36, "Zr6–O79": 2.16, "Zr9–O64": 2.66, "Zr9–O100": 2.8, "Zr12–O74": 2.65, "Zr14–O171": 2.27, "Zr20–O80": 2.16, "Zr24–N226": 2.56, "Zr35–O120": 2.12, "Zr36–O179": 2.3, "Zr40–O209": 2.21, "O195–N226": 1.14}, "broken_bonds_angstrom": {"Zr1–O79": 3.14, "Zr3–O120": 3.04, "Zr6–O80": 3.32, "Zr9–O204": 3.24, "Zr10–O195": 3.89, "Zr11–O69": 3.28, "Zr12–O194": 3.45, "Zr17–O78": 3.26, "Zr20–O195": 3.46, "Zr24–O195": 3.64, "Zr33–O195": 6.05}}, {"eV_higher": 2.23, "net_spin_moment_mu_B": 1, "new_bonds_angstrom": {"Zr3–O210": 2.33, "Zr6–O79": 2.17, "Zr9–O64": 2.63, "Zr9–O100": 2.78, "Zr12–O74": 2.63, "Zr14–O171": 2.27, "Zr20–O80": 2.13, "Zr35–O120": 2.11, "Zr36–O179": 2.24, "Zr40–O209": 2.22, "O195–N226": 1.14}, "broken_bonds_angstrom": {"Zr1–O79": 3.16, "Zr3–O120": 3.1, "Zr6–O80": 3.43, "Zr9–O204": 3.26, "Zr10–O195": 4.11, "Zr11–O69": 3.28, "Zr12–O194": 3.46, "Zr17–O78": 3.28, "Zr20–O195": 3.62, "Zr24–O195": 4.44, "Zr33–O195": 6.45}}, {"eV_higher": 2.45, "net_spin_moment_mu_B": 1, "new_bonds_angstrom": {"Zr6–O79": 2.17, "Zr12–O74": 2.78, "Zr14–O171": 2.43, "Zr16–O60": 2.74, "Zr20–O80": 2.25, "Zr20–N226": 2.63, "Zr34–N226": 2.74, "Zr35–O120": 2.27, "Zr38–O73": 2.68, "Zr38–O103": 2.75, "Zr40–O209": 2.05, "O50–N226": 1.14}, "broken_bonds_angstrom": {"Zr1–O79": 2.96, "Zr3–O114": 3.2, "Zr6–O80": 3.55, "Zr9–O204": 3.07, "Zr11–O69": 3.21, "Zr12–O194": 3.1, "Zr17–O78": 3.47, "Zr20–O50": 3.56, "Zr24–O195": 3.05, "Zr28–O89": 3.07, "Zr34–O50": 3.62, "Zr40–O50": 3.7}}, {"eV_higher": 2.5, "net_spin_moment_mu_B": 1, "new_bonds_angstrom": {"Zr6–O79": 2.17, "Zr12–O74": 2.75, "Zr14–O171": 2.43, "Zr16–O60": 2.75, "Zr20–O80": 2.15, "Zr34–N226": 2.71, "Zr35–O120": 2.28, "Zr40–O209": 2.06, "Zr40–N226": 2.77, "O50–N226": 1.14}, "broken_bonds_angstrom": {"Zr1–O79": 2.98, "Zr3–O114": 3.19, "Zr6–O80": 3.79, "Zr9–O204": 3.09, "Zr11–O69": 3.37, "Zr12–O194": 3.19, "Zr17–O78": 3.48, "Zr20–O50": 3.35, "Zr34–O50": 3.46, "Zr40–O50": 3.45}}, {"eV_higher": 2.54, "net_spin_moment_mu_B": 1, "new_bonds_angstrom": {"Zr6–O79": 2.17, "Zr12–O74": 2.78, "Zr14–O171": 2.44, "Zr16–O60": 2.73, "Zr20–O80": 2.21, "Zr34–N226": 2.71, "Zr35–O120": 2.26, "Zr38–O73": 2.77, "Zr38–O103": 2.82, "Zr40–O209": 2.06, "Zr40–N226": 2.79, "O50–N226": 1.14}, "broken_bonds_angstrom": {"Zr1–O79": 2.97, "Zr3–O114": 3.18, "Zr6–O80": 3.68, "Zr9–O204": 3.07, "Zr11–O69": 3.31, "Zr12–O194": 3.09, "Zr17–O78": 3.47, "Zr20–O50": 3.39, "Zr24–O195": 2.89, "Zr34–O50": 3.46, "Zr40–O50": 3.46}}, {"eV_higher": 2.72, "net_spin_moment_mu_B": 1, "new_bonds_angstrom": {"Zr6–O79": 2.16, "Zr14–O171": 2.48, "Zr16–O60": 2.7, "Zr20–O80": 2.32, "Zr35–O120": 2.29, "Zr37–O186": 2.63, "Zr38–O73": 2.63, "Zr38–O103": 2.7, "Zr40–O209": 2.05, "Zr40–N226": 2.35, "O50–N226": 1.17}, "broken_bonds_angstrom": {"Zr1–O79": 2.98, "Zr3–O114": 3.2, "Zr6–O80": 3.42, "Zr9–O204": 2.92, "Zr11–O69": 3.02, "Zr17–O78": 3.47, "Zr24–O195": 3.13, "Zr38–O109": 2.86, "Zr40–O50": 3.18}}]}, "charge +3": {"HSE06": [{"eV_higher": 0.26, "net_spin_moment_mu_B": 2, "new_bonds_angstrom": {"Zr3–O210": 2.35, "Zr6–O79": 2.27, "Zr9–O64": 2.68, "Zr9–O100": 2.71, "Zr10–O210": 2.7, "Zr10–O219": 2.36, "Zr12–O74": 2.69, "Zr14–O171": 2.33, "Zr20–O80": 2.11, "Zr20–N226": 2.36, "Zr23–O215": 2.81, "Zr24–N226": 2.28, "Zr33–O91": 2.2, "Zr35–O120": 2.11, "Zr36–O179": 2.15, "Zr38–O73": 2.61, "Zr38–O103": 2.66, "Zr39–O105": 2.41, "Zr40–O209": 2.2, "O195–N226": 1.2}, "broken_bonds_angstrom": {"Zr3–O120": 2.98, "Zr6–O80": 3.0, "Zr8–O91": 3.93, "Zr9–O204": 3.3, "Zr10–O195": 3.91, "Zr11–O69": 3.83, "Zr12–O194": 3.29, "Zr17–O78": 3.21, "Zr20–O50": 2.97, "Zr20–O195": 3.1, "Zr24–O195": 3.24, "Zr28–O89": 3.1, "Zr33–O195": 5.19, "Zr35–O43": 3.27, "Zr36–O162": 3.16, "Zr38–O109": 3.21}}], "r²SCAN": [{"eV_higher": 0.12, "net_spin_moment_mu_B": 2, "new_bonds_angstrom": {"Zr3–O210": 2.54, "Zr6–O79": 2.25, "Zr8–O71": 2.64, "Zr9–O64": 2.68, "Zr9–O100": 2.57, "Zr10–O210": 2.34, "Zr10–O219": 2.28, "Zr12–O74": 2.72, "Zr14–O171": 2.33, "Zr19–O76": 2.52, "Zr20–O80": 2.1, "Zr20–N226": 2.31, "Zr23–O215": 2.36, "Zr24–O91": 2.81, "Zr24–O161": 2.4, "Zr24–N226": 2.36, "Zr33–O91": 2.21, "Zr35–O120": 2.12, "Zr36–O88": 2.78, "Zr36–O179": 2.13, "Zr38–O73": 2.61, "Zr38–O103": 2.64, "Zr40–O209": 2.18, "O195–N226": 1.21}, "broken_bonds_angstrom": {"Zr3–O120": 2.92, "Zr6–O80": 2.94, "Zr8–O91": 4.06, "Zr9–O204": 3.29, "Zr10–O195": 3.99, "Zr11–O69": 3.81, "Zr12–O194": 3.23, "Zr17–O78": 3.23, "Zr20–O195": 3.05, "Zr24–O195": 3.31, "Zr28–O89": 3.12, "Zr33–O195": 5.21, "Zr36–O162": 3.76, "Zr38–O109": 3.19}}, {"eV_higher": 0.22, "net_spin_moment_mu_B": 2, "new_bonds_angstrom": {"Zr6–O79": 2.19, "Zr14–O171": 2.51, "Zr16–O60": 2.73, "Zr20–O80": 2.27, "Zr20–N226": 2.4, "Zr34–N226": 2.34, "Zr35–O120": 2.29, "Zr40–O209": 2.09, "O50–N226": 1.23}, "broken_bonds_angstrom": {"Zr1–O79": 3.01, "Zr3–O114": 3.18, "Zr6–O80": 3.55, "Zr17–O78": 3.39, "Zr20–O50": 3.26, "Zr24–O195": 3.02, "Zr34–O50": 3.22}}, {"eV_higher": 0.28, "net_spin_moment_mu_B": 2, "new_bonds_angstrom": {"Zr6–O79": 2.19, "Zr12–O74": 2.8, "Zr14–O171": 2.43, "Zr20–O80": 2.16, "Zr34–N226": 2.46, "Zr35–O120": 2.32, "Zr40–O209": 2.09, "Zr40–N226": 2.47, "O50–N226": 1.24}, "broken_bonds_angstrom": {"Zr1–O79": 2.99, "Zr3–O114": 3.09, "Zr6–O80": 3.58, "Zr9–O204": 3.11, "Zr11–O69": 3.33, "Zr12–O194": 3.16, "Zr17–O78": 3.38, "Zr34–O50": 3.23, "Zr40–O50": 3.09}}, {"eV_higher": 0.33, "net_spin_moment_mu_B": 2, "new_bonds_angstrom": {"Zr6–O79": 2.19, "Zr12–O74": 2.8, "Zr14–O171": 2.45, "Zr20–O80": 2.17, "Zr20–N226": 2.46, "Zr35–O120": 2.32, "Zr40–O209": 2.09, "O50–N226": 1.27}, "broken_bonds_angstrom": {"Zr1–O79": 2.98, "Zr3–O114": 3.12, "Zr6–O80": 3.58, "Zr9–O204": 3.12, "Zr10–O220": 2.9, "Zr11–O69": 3.37, "Zr12–O194": 3.15, "Zr17–O78": 3.4, "Zr20–O50": 3.08}}, {"eV_higher": 0.54, "net_spin_moment_mu_B": 0, "new_bonds_angstrom": {"Zr3–O210": 2.55, "Zr6–O79": 2.27, "Zr8–O71": 2.67, "Zr9–O64": 2.62, "Zr9–O100": 2.62, "Zr10–O210": 2.33, "Zr10–O219": 2.25, "Zr12–O74": 2.71, "Zr14–O171": 2.3, "Zr19–O76": 2.55, "Zr20–O80": 2.11, "Zr20–N226": 2.23, "Zr23–O215": 2.35, "Zr24–O91": 2.77, "Zr24–O161": 2.38, "Zr24–N226": 2.36, "Zr33–O91": 2.21, "Zr35–O120": 2.12, "Zr36–O88": 2.75, "Zr36–O179": 2.11, "Zr38–O73": 2.62, "Zr38–O103": 2.66, "Zr40–O209": 2.18, "O195–N226": 1.2}, "broken_bonds_angstrom": {"Zr3–O120": 2.92, "Zr6–O80": 3.07, "Zr8–O91": 4.08, "Zr9–O204": 3.3, "Zr10–O195": 4.04, "Zr11–O69": 3.77, "Zr12–O194": 3.27, "Zr17–O78": 3.21, "Zr20–O195": 3.12, "Zr24–O195": 3.28, "Zr28–O89": 3.1, "Zr33–O195": 5.23, "Zr36–O162": 3.8, "Zr38–O109": 3.21}}, {"eV_higher": 0.69, "net_spin_moment_mu_B": 0, "new_bonds_angstrom": {"Zr3–O210": 2.35, "Zr6–O79": 2.17, "Zr9–O64": 2.78, "Zr9–O100": 2.8, "Zr12–O74": 2.82, "Zr14–O171": 2.31, "Zr20–O80": 2.39, "Zr24–O161": 2.31, "Zr24–N226": 2.32, "Zr35–O120": 2.13, "Zr36–O179": 2.26, "Zr40–O209": 2.4, "Zr40–N226": 2.74, "O80–N226": 1.48, "O162–N226": 1.46}, "broken_bonds_angstrom": {"Zr1–O79": 3.11, "Zr3–O120": 2.93, "Zr6–O80": 3.82, "Zr9–O204": 3.15, "Zr11–O69": 3.22, "Zr12–O194": 3.15, "Zr17–O78": 3.17, "Zr24–O162": 3.03}}, {"eV_higher": 0.88, "net_spin_moment_mu_B": 0, "new_bonds_angstrom": {"Zr6–O79": 2.19, "Zr14–O171": 2.5, "Zr16–O60": 2.74, "Zr20–O80": 2.3, "Zr20–N226": 2.33, "Zr34–N226": 2.34, "Zr35–O120": 2.3, "Zr40–O209": 2.09, "O50–N226": 1.21}, "broken_bonds_angstrom": {"Zr1–O79": 2.99, "Zr3–O114": 3.21, "Zr6–O80": 3.46, "Zr17–O78": 3.38, "Zr20–O50": 3.12, "Zr24–O195": 3.08, "Zr34–O50": 3.34}}, {"eV_higher": 0.93, "net_spin_moment_mu_B": 2, "new_bonds_angstrom": {"Zr3–O210": 2.33, "Zr6–O79": 2.15, "Zr9–O64": 2.65, "Zr9–O100": 2.7, "Zr12–O74": 2.69, "Zr14–O171": 2.29, "Zr20–O80": 2.15, "Zr20–N226": 2.83, "Zr24–N226": 2.15, "Zr35–O120": 2.14, "Zr36–O179": 2.26, "Zr40–O209": 2.21, "O195–N226": 1.19}, "broken_bonds_angstrom": {"Zr1–O79": 3.17, "Zr3–O120": 2.96, "Zr6–O80": 3.16, "Zr9–O204": 3.24, "Zr10–O195": 3.81, "Zr11–O69": 3.26, "Zr12–O194": 3.41, "Zr17–O78": 3.23, "Zr20–O195": 3.24, "Zr24–O195": 3.24, "Zr33–O195": 5.9}}, {"eV_higher": 1.3, "net_spin_moment_mu_B": 0, "new_bonds_angstrom": {"Zr3–O210": 2.29, "Zr6–O79": 2.18, "Zr9–O64": 2.57, "Zr9–O100": 2.77, "Zr12–O74": 2.68, "Zr14–O171": 2.28, "Zr20–O80": 2.29, "Zr20–N226": 2.14, "Zr24–O161": 2.51, "Zr24–N226": 2.1, "Zr35–O120": 2.11, "Zr36–O179": 2.23, "Zr40–O209": 2.26, "O80–N226": 1.45, "O195–N226": 1.46}, "broken_bonds_angstrom": {"Zr1–O79": 3.07, "Zr3–O120": 3.2, "Zr6–O80": 3.23, "Zr9–O204": 3.25, "Zr11–O69": 3.18, "Zr12–O194": 3.33, "Zr17–O78": 3.39, "Zr36–O162": 3.43}}, {"eV_higher": 1.35, "net_spin_moment_mu_B": 0, "new_bonds_angstrom": {"Zr14–O171": 2.6, "Zr24–N226": 2.86, "Zr40–O209": 2.14, "Zr40–N226": 2.36, "O50–N226": 1.26}, "broken_bonds_angstrom": {"Zr3–O114": 3.02, "Zr17–O78": 3.05, "Zr40–O50": 2.94}}]}, "charge +2": {"HSE06": [{"eV_higher": 0.22, "net_spin_moment_mu_B": 1, "new_bonds_angstrom": {"Zr6–O79": 2.2, "Zr14–O171": 2.45, "Zr20–O80": 2.23, "Zr24–N226": 2.44, "Zr35–O120": 2.38, "Zr40–O209": 2.25, "Zr40–N226": 2.35, "O50–N226": 1.36}, "broken_bonds_angstrom": {"Zr1–O79": 3.05, "Zr6–O80": 3.13, "Zr9–O204": 2.94, "Zr11–O69": 3.06, "Zr17–O78": 3.17, "Zr35–O43": 3.18}}], "r²SCAN": [{"eV_higher": 0.14, "net_spin_moment_mu_B": 1, "new_bonds_angstrom": {"Zr6–O79": 2.19, "Zr9–O100": 2.82, "Zr14–O171": 2.4, "Zr20–O80": 2.24, "Zr24–N226": 2.43, "Zr35–O120": 2.3, "Zr40–O209": 2.26, "Zr40–N226": 2.33, "O50–N226": 1.38}, "broken_bonds_angstrom": {"Zr1–O79": 3.01, "Zr6–O80": 3.04, "Zr9–O204": 2.97, "Zr11–O69": 3.0, "Zr17–O78": 3.03}}, {"eV_higher": 0.26, "net_spin_moment_mu_B": 1, "new_bonds_angstrom": {"Zr6–O79": 2.21, "Zr14–O171": 2.54, "Zr16–O60": 2.78, "Zr20–O80": 2.25, "Zr20–N226": 2.23, "Zr34–N226": 2.18, "Zr35–O120": 2.29, "Zr40–O209": 2.14, "O50–N226": 1.31}, "broken_bonds_angstrom": {"Zr1–O79": 3.02, "Zr3–O114": 3.1, "Zr6–O80": 3.55, "Zr17–O78": 3.29, "Zr20–O50": 3.1, "Zr24–O195": 2.92, "Zr34–O50": 3.09}}, {"eV_higher": 0.31, "net_spin_moment_mu_B": 1, "new_bonds_angstrom": {"Zr8–O71": 2.77, "Zr14–O171": 2.53, "Zr20–N226": 2.37, "Zr24–N226": 2.44, "Zr35–O120": 2.58, "Zr40–O209": 2.26, "Zr40–N226": 2.38, "O50–N226": 1.36}}, {"eV_higher": 0.42, "net_spin_moment_mu_B": 1, "new_bonds_angstrom": {"Zr3–O210": 2.36, "Zr6–O79": 2.21, "Zr9–O64": 2.62, "Zr9–O100": 2.73, "Zr12–O74": 2.81, "Zr14–O171": 2.32, "Zr20–O80": 2.11, "Zr24–N226": 2.23, "Zr35–O120": 2.14, "Zr36–O179": 2.24, "Zr40–O209": 2.43, "Zr40–N226": 2.45, "O162–N226": 1.42}, "broken_bonds_angstrom": {"Zr1–O79": 3.04, "Zr3–O120": 3.0, "Zr6–O80": 3.54, "Zr9–O204": 3.21, "Zr11–O69": 3.17, "Zr12–O194": 3.15, "Zr17–O78": 3.22, "Zr36–O162": 2.92}}, {"eV_higher": 0.87, "net_spin_moment_mu_B": 1, "new_bonds_angstrom": {"Zr3–O210": 2.8, "Zr6–O79": 2.27, "Zr8–O71": 2.79, "Zr9–O100": 2.3, "Zr10–O210": 2.23, "Zr10–O219": 2.28, "Zr14–O50": 2.25, "Zr19–O76": 2.39, "Zr20–O80": 2.35, "Zr20–N226": 2.23, "Zr23–O215": 2.3, "Zr24–O91": 2.64, "Zr24–O161": 2.48, "Zr24–N226": 2.53, "Zr25–O56": 2.57, "Zr33–O91": 2.28, "Zr35–O120": 2.29, "Zr36–O179": 2.17, "Zr37–O186": 2.51, "Zr38–O73": 2.58, "Zr38–O103": 2.6, "Zr40–O209": 2.31, "Zr40–N226": 2.4, "O195–N226": 1.32}, "broken_bonds_angstrom": {"Zr8–O91": 4.16, "Zr9–O204": 3.36, "Zr10–O195": 4.3, "Zr11–O69": 3.52, "Zr17–O78": 3.21, "Zr20–O50": 3.41, "Zr24–O195": 3.35, "Zr25–O114": 3.13, "Zr28–O89": 3.19, "Zr33–O195": 4.99, "Zr36–O162": 3.66, "Zr37–O184": 3.04, "Zr38–O109": 3.21}}, {"eV_higher": 1.68, "net_spin_moment_mu_B": 1, "new_bonds_angstrom": {"Zr6–O79": 2.55, "Zr20–N226": 2.25, "Zr24–N226": 2.26, "Zr40–N226": 2.4, "O195–N226": 1.36}, "broken_bonds_angstrom": {"Zr1–O215": 3.29, "Zr9–O204": 3.03, "Zr11–O69": 2.95, "Zr12–O194": 3.2, "Zr33–O195": 3.52}}]}, "charge +1": {"r²SCAN": [{"eV_higher": 0.27, "net_spin_moment_mu_B": 0, "new_bonds_angstrom": {"Zr6–O79": 2.23, "Zr9–O100": 2.78, "Zr14–O171": 2.43, "Zr20–O80": 2.16, "Zr34–N226": 2.15, "Zr35–O120": 2.25, "Zr40–O209": 2.23, "Zr40–N226": 2.23, "O50–N226": 1.47}, "broken_bonds_angstrom": {"Zr1–O79": 3.08, "Zr6–O80": 3.67, "Zr9–O204": 3.03, "Zr10–O220": 3.01, "Zr11–O69": 2.97, "Zr17–O78": 3.25, "Zr40–O50": 3.14}}, {"eV_higher": 0.48, "net_spin_moment_mu_B": 0, "new_bonds_angstrom": {"Zr3–O210": 2.37, "Zr6–O79": 2.19, "Zr9–O64": 2.61, "Zr9–O100": 2.67, "Zr14–O171": 2.35, "Zr20–O80": 2.12, "Zr24–N226": 2.08, "Zr35–O120": 2.16, "Zr36–O179": 2.28, "Zr40–N226": 2.17, "O162–N226": 1.52}, "broken_bonds_angstrom": {"Zr1–O79": 3.05, "Zr3–O120": 2.9, "Zr6–O80": 3.38, "Zr9–O204": 3.09, "Zr11–O69": 2.89, "Zr17–O78": 3.13}}, {"eV_higher": 0.52, "net_spin_moment_mu_B": 0, "new_bonds_angstrom": {"Zr6–O79": 2.34, "Zr8–O71": 2.5, "Zr9–O100": 2.33, "Zr14–O50": 2.18, "Zr17–O163": 2.72, "Zr19–O76": 2.47, "Zr20–O80": 2.7, "Zr20–N226": 2.39, "Zr24–N226": 2.22, "Zr40–O209": 2.3, "Zr40–N226": 2.22, "O114–N226": 1.55}, "broken_bonds_angstrom": {"Zr9–O204": 3.19, "Zr11–O69": 3.47, "Zr17–O78": 3.38, "Zr20–O50": 3.4, "Zr25–O114": 3.06, "Zr28–O89": 3.12}}, {"eV_higher": 0.79, "net_spin_moment_mu_B": 0, "new_bonds_angstrom": {"Zr20–N226": 2.47, "Zr24–N226": 2.15, "Zr40–O209": 2.7, "Zr40–N226": 2.14, "O114–N226": 1.52}, "broken_bonds_angstrom": {"Zr9–O204": 2.85, "Zr11–O69": 2.98, "Zr17–O78": 3.09, "Zr25–O114": 2.84}}, {"eV_higher": 0.87, "net_spin_moment_mu_B": 0, "new_bonds_angstrom": {"Zr14–O171": 2.55, "Zr24–N226": 2.05, "Zr35–O120": 2.41, "Zr36–O179": 2.35, "Zr40–N226": 2.14, "O162–N226": 1.51}}, {"eV_higher": 0.89, "net_spin_moment_mu_B": 2, "new_bonds_angstrom": {"Zr8–O71": 2.82, "Zr14–O171": 2.59, "Zr20–N226": 2.61, "Zr24–N226": 2.24, "Zr35–O120": 2.59, "Zr40–O209": 2.45, "Zr40–N226": 2.21}}, {"eV_higher": 1.14, "net_spin_moment_mu_B": 0, "new_bonds_angstrom": {"Zr6–O79": 2.57, "Zr14–O50": 2.53, "Zr20–N226": 2.21, "Zr24–N226": 2.22, "Zr40–N226": 2.07, "O195–N226": 1.45}, "broken_bonds_angstrom": {"Zr1–O215": 3.47, "Zr9–O204": 3.03, "Zr11–O69": 2.88, "Zr12–O194": 3.08, "Zr33–O195": 3.56}}]}, "charge 0": {"r²SCAN": [{"eV_higher": 2.36, "net_spin_moment_mu_B": 1, "new_bonds_angstrom": {"Zr14–O171": 2.49, "Zr20–N226": 2.29, "Zr24–N226": 2.2, "Zr35–O120": 2.57, "Zr40–O209": 2.79, "Zr40–N226": 2.19, "O50–N226": 1.5}}]}, "charge −1": {"HSE06": [{"eV_higher": 0.05, "net_spin_moment_mu_B": 0, "new_bonds_angstrom": {"Zr20–N226": 2.07, "Zr24–N226": 2.0, "Zr40–N226": 1.98}}]}}, "run_times": ["r²SCAN relaxation in our DFT code (225 atoms): 62 s on 16 vCPUs (AMD EPYC).", "search of the defect's forms with the learned potential PET-MAD, 4 runs (224 to 225 atoms): 140 to 225 s each on 16 vCPUs (AMD EPYC, Intel Xeon).", "r²SCAN single point with a search for lower states in our DFT code (225 atoms): 164 s on 16 vCPUs (AMD EPYC).", "r²SCAN rough single points on the proposed forms in our DFT code, 6 runs (224 to 225 atoms): 44 to 180 s each on 16 vCPUs (AMD EPYC, AMD EPYC 9755, Intel Xeon 6975P-C, Intel Xeon Platinum 8488C).", "r²SCAN relaxation in our DFT code, 76 runs (224 to 225 atoms): 13 to 43 s each on one H100.", "relaxations with a learned potential, and not DFT, 19 runs (224 to 225 atoms): 4 to 25 s each on one shared H100.", "r²SCAN single point with a search for lower states in our DFT code, 13 runs (224 to 225 atoms): 13 to 30 s each on one H100.", "HSE06 relaxation in our DFT code (225 atoms): 460 s on 16 vCPUs (AMD EPYC).", "HSE06 single point with a search for lower states in our DFT code (225 atoms): 636 s on 32 vCPUs (AMD EPYC).", "HSE06 relaxation in our DFT code, 14 runs (224 to 225 atoms): 19 to 48 s each on one H100.", "HSE06 single point with a search for lower states in our DFT code, 10 runs (224 to 225 atoms): 35 to 59 s each on one H100.", "HISS single point with a search for lower states in our DFT code, 10 runs (224 to 225 atoms): 48 to 73 s each on one H100.", "HISS single point with a search for lower states in our DFT code (225 atoms): 663 s on 32 vCPUs (AMD EPYC).", "TASK single point with a search for lower states in our DFT code, 10 runs (224 to 225 atoms): 13 to 27 s each on one H100.", "TASK single point with a search for lower states in our DFT code (225 atoms): 143 s on 16 vCPUs (AMD EPYC)."]}